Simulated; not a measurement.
{"formula": "Sc3ZrN4", "space_group": "Cmmm", "property": "surface energy and work function", "of": {"face": "(1 1 0)", "termination": "half a plane of Sc, with 2 N at 1.31 Å beneath it as cut"}, "method": {"name": "r²SCAN on a slab", "program": "dft", "known_error": "In our r²SCAN tests, work functions were 0.2 eV too low on average and up to 0.7 (37 faces of 16 crystals), and five elements' mean surface energies within 21% of measurement; compounds' are untested."}, "notes": ["The surface stress is rough: in our test on one face of a metal, it went from 0.8 to 1.9 N/m with the mesh and the thickness.", "The cut leaves half of one plane on each side, and a face that ends in a whole plane can have very different values.", "The slab is bare and stoichiometric. A learned potential (PET-OMat) chose its cut and starting positions, from which r²SCAN relaxed it. A reconstruction may have been missed, and no other thickness was tried."], "structure": {"cell": {"a": 6.39, "b": 9.029, "c": 3.197}, "sites": [["Sc", "2a", 0, 0, 0], ["Sc", "4f", 0.25, 0.25, 0.5], ["Zr", "2b", 0.5, 0, 0], ["N", "4h", 0.251, 0, 0.5], ["N", "4i", 0, 0.2512, 0]], "relaxed_in": "r²SCAN", "starting_structure": "a calculated one from the Alexandria database", "slab": {"atoms": 48, "thickness_A": 15.6, "surface_cell": {"a": 5.53, "b": 6.39, "gamma": 90.0}}}, "values": {"surface_energy_J_per_m2": 3.0, "work_function_eV": 3.38, "tensile_surface_stress_averaged_over_directions_N_per_m": -0.9, "outer_atoms_move_out_from_slab_middle_A": {"Sc": -0.22}}, "ground_state": {"method": "r²SCAN", "program": "dft", "energy_above_hull_meV_per_atom": 0, "magnetic_order": "none"}, "notes_on_the_results": {"notes": ["The cut breaks 39.6 Sc–Sc (3.19 to 3.20 Å), 33.9 Sc–N (2.26 to 2.27 Å) and 17.0 Sc–Zr (3.19 to 3.20 Å) bonds per nm², for the two new faces together."]}, "run_times": {"this_property": ["The learned potential PET-OMat, first guess at the structure, which DFT may not use (8 atoms): 8 s on 4 vCPUs (Intel Xeon).", "The learned potential PET-OMat, screening and relaxations of candidate slabs, 3 runs (at most 112 atoms): from 17 s (1 face) to 84 s (13 faces) on 16 vCPUs, summing to 2.6 min.", "r²SCAN relaxation in a fixed cell, 2 runs (cell with vacuum, 4 steps): 23 s (24 atoms, 72 k-points) and 23 s (40 atoms, 36 k-points) on 16 vCPUs (AMD EPYC).", "r²SCAN single point, 4 runs: from 29 s (8 atoms, 2,349 k-points) to 66 s (40 atoms, 81 k-points, cell with vacuum) on 4 vCPUs, summing to 2.9 min.", "r²SCAN relaxation in a fixed cell (48 atoms, 42 k-points, cell with vacuum, 5 steps): 71 s on 16 vCPUs (AMD EPYC).", "r²SCAN single point, 2 runs: 21 s (16 atoms, 1,170 k-points) and 69 s (48 atoms, 90 k-points, cell with vacuum) on 16 vCPUs (AMD EPYC).", "Together these used 1.8 vCPU-hours.", "These runs were for 3 cuts of its faces together."]}}